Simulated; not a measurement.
{"formula": "AuGaTe", "space_group": "P2_1/c", "property": "relaxed structure and formation energy", "method": {"name": "r²SCAN+rVV10", "program": "dft", "known_error": "On compounds with a large volume per atom in our tests, it missed measured formation enthalpies by 0.06 eV per atom and volumes by 1.7% on average. Its competing phases and elements may have used one too. Put on one zero, their energies agreed within 0.13 meV per atom in nine of ten, but about one magnetic run in fifty ended in another state."}, "notes": ["A learned potential took the relaxation's first steps, and DFT finished it. No distortion of lower symmetry was looked for, except any that an order of spins or orbitals brings, so the crystal may be unstable against one.", "The values with spin–orbit coupling rest on a further run, with no atom moved. All the others leave it out.", "The hull is built from a list of measured and predicted phases of these elements, in the same method. Most of those were relaxed by a learned potential and then loosely by DFT, which in a few left the potential's cell as it was.", "In our tests the cohesive energies of 22 transition metals missed by 0.4 eV per atom on average, and a compound carries its elements' errors in proportion.", "The formation energy is relative to fcc Au, α-Ga and trigonal Te.", "Our list of phases has no other structure of this formula, so none was compared.", "Without spin–orbit coupling, a narrow gap in r²SCAN+rVV10 of a compound of Sb, Te, Hg or Tl can be too wide as well as too narrow."], "caution": "Some of these results are doubtful; see the notes after them.", "values": {"formation_energy_eV_per_atom": -0.243, "energy_above_hull_meV_per_atom": 34, "cohesive_energy_eV_per_atom": 3.36, "band_gap_eV": 0.35, "gap_is_direct": false, "least_direct_gap_eV": 0.64, "density_g_per_cm3": 8.74, "volume_Å3_per_atom": 24.98, "magnetic_order": "none", "formation_energy_with_spin_orbit_eV_per_atom": -0.241, "band_gap_with_spin_orbit_eV": 0.38, "least_direct_gap_with_spin_orbit_eV": 0.65, "dimensions_of_bonding": 3, "is_polar": false, "nearest_neighbours_Å": {"Au–Ga": 2.47, "Ga–Te": 2.7}, "neighbours": {"Au": "2 Ga at 2.47 and 2.48 Å and 2 Te at 2.72 and 2.75 Å [3 more Te at 3.91 to 4.02 Å]", "Ga": "2 Au at 2.47 and 2.48 Å and 2 Te at 2.70 and 2.73 Å [1 more Te at 3.54 Å]", "Te": "2 Ga at 2.70 and 2.73 Å and 2 Au at 2.72 and 2.75 Å"}, "shortest_distances_of_other_pairs_Å": {"Ga–Ga": 3.6, "Au–Au": 3.75}, "lowest_mixture_of_other_formulas": [{"formula": "GaTe", "space_group": "C2/m", "share_of_atoms": 0.667, "formation_energy_eV_per_atom": -0.416, "structure_is_from": "the Materials Project"}, {"formula": "Au", "share_of_atoms": 0.333}], "energy_above_that_mixture_meV_per_atom": 34}, "structure": {"cell": {"a": 6.75, "b": 6.588, "c": 7.493, "beta": 115.87}, "sites": [["Au", "4e", 0.2329, 0.238, 0.2467], ["Ga", "4e", 0.1192, 0.6064, 0.7965], ["Te", "4e", 0.3535, 0.6201, 0.1992]], "relaxed_in": "r²SCAN+rVV10", "before_relaxation": {"source": "a calculated one from the Alexandria database", "space_group": "P2_1/c", "cell": {"a": 6.83, "b": 6.621, "c": 7.84, "beta": 114.43}, "sites": [["Au", "4e", 0.2358, 0.2438, 0.2487], ["Ga", "4e", 0.1209, 0.6034, 0.8002], ["Te", "4e", 0.3482, 0.6266, 0.1864]]}}, "notes_on_the_results": {"notes": ["With a gap as narrow as this crystal's, r²SCAN+rVV10 can put the wrong valley lowest, as it does in Ge.", "No moments survive from a start with parallel spins.", "The band gap is indirect, from a point near k = (0.33, 0, 0.25) to a point near k = (0.44, 0.4, −0.21). The least direct gap lies at a point near k = (0.45, 0.41, −0.16). Here k is in the reciprocal axes of the conventional cell."]}, "run_times": {"relaxation_and_ground_state": ["The learned potential PET-MAD, first guess at the structure, which DFT may not use (12 atoms): 10 s on 4 vCPUs (Intel Xeon).", "r²SCAN+rVV10 single point, 2 runs (12 atoms): 10 s (40 k-points) and 21 s (36 k-points, spin-polarised) on 4 vCPUs (AMD EPYC).", "r²SCAN+rVV10 single point, 2 runs (12 atoms): 8 s (120 k-points) and 14 s (192 k-points) on 16 vCPUs (AMD EPYC).", "r²SCAN+rVV10 relaxation (12 atoms, 60 k-points, 7 steps): 17 s on 16 vCPUs (AMD EPYC).", "r²SCAN+rVV10 single point with band energies, 5 runs (12 atoms, 72 k-points): from 12 s (bands at 51 k-points) to 26 s (bands at 154 k-points) on 16 vCPUs (AMD EPYC), summing to 78 s.", "r²SCAN+rVV10+SOC single point with band energies (12 atoms, 40 k-points, bands at 16 k-points): 17 s on 16 vCPUs (AMD EPYC).", "Together these used 38 vCPU-minutes."]}}